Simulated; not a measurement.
{"formula": "Ca2Cu15Al2", "space_group": "R-3m", "property": "Bader charges", "method": {"name": "r²SCAN, with Bader's analysis of the density", "program": "our DFT code", "known_error": "In our tests on over 100 crystals, our DFT code's and VASP's mean charges of an element differed by 0.01 e in the median, and by about 0.3 e at most, in perchlorates, where our DFT code's match a calculation with all the electrons."}, "notes": ["Sites are numbered by element in the order of the structure's list, and are given only where an element's atoms differ by 0.05 e or more.", "A Bader charge is not an oxidation state: in a salt it's usually smaller, and in an alloy it also counts how the atoms share the space.", "Our own script averages the atoms' charges, and gives any maximum of the density on a bond between two like atoms of a non-metal or metalloid to those atoms.", "Electrons between the atoms, as in an electride, count as an atom's unless the density has a maximum there."], "structure": {"cell": {"a": 8.505, "c": 12.608}, "sites": [["Ca", "6c", 0, 0, 0.3499], ["Cu", "9d", 0.5, 0, 0.5], ["Cu", "18f", 0.2935, 0, 0], ["Cu", "18h", 0.1645, 0.8355, 0.1792], ["Al", "6c", 0, 0, 0.1024]], "relaxed_in": "r²SCAN", "starting_structure": "a calculated one from the Alexandria database"}, "values": {"mean_charges_e": {"Ca": 1.4, "Cu": -0.32, "Al": 1.04}, "charges_of_unlike_sites_e": {"Cu1": -0.46, "Cu2": -0.23, "Cu3": -0.35}, "mean_basin_volumes_Å3": {"Ca": 13.0, "Cu": 14.4, "Al": 10.7}}, "ground_state": {"method": "r²SCAN", "program": "our DFT code", "energy_above_hull_meV_per_atom": 41, "magnetic_order": "none"}, "run_times": {"this_property": ["Our DFT code, r²SCAN single point with Bader charges (19 atoms, 400 k-points): 42 s on 16 vCPUs (Intel Xeon)."]}}